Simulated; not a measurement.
{"formula": "Ca6In5Sn", "space_group": "Cmmm", "property": "plasma frequency and Fermi velocity", "method": {"name": "r²SCAN", "program": "The DFT code and BoltzTraP2 26.3.1", "known_error": "In our tests on 28 metals, its plasma frequencies missed the measured ones by 13% in the median and were mostly too high, most of all in the magnets Fe and FeSn, at 1.7 and 2.6 times the measured."}, "notes": ["BoltzTraP2 interpolated the bands from 1881 irreducible k-points. The sums over the Fermi surface are at 300 K, without spin–orbit coupling. The plasma frequency is Drude's, unscreened. All electrons are taken to have one mean free path λ, which isn't calculated. Correlations that make electrons heavier are left out."], "structure": {"cell": {"a": 5.446, "b": 16.396, "c": 7.591}, "sites": [["Ca", "4k", 0, 0, 0.2543], ["Ca", "8n", 0, 0.3359, 0.2496], ["In", "2b", 0.5, 0, 0], ["In", "4i", 0, 0.1681, 0], ["In", "4j", 0, 0.1747, 0.5], ["Sn", "2c", 0.5, 0, 0.5]], "relaxed_in": "r²SCAN", "starting_structure": "a calculated one from the Alexandria database"}, "values": {"plasma_frequency_eV": 5.04, "rms_fermi_velocity_1e5_m_per_s": 7.93, "resistivity_times_mean_free_path_1e-16_ohm_m2": 16.1, "lowest_plasma_frequency_eV": 5.01, "highest_plasma_frequency_eV": 5.07, "resistivity_times_mean_free_path_along_best_axis_1e-16_ohm_m2": 15.5, "resistivity_times_mean_free_path_along_worst_axis_1e-16_ohm_m2": 17.4}, "ground_state": {"method": "r²SCAN", "program": "dft", "energy_above_hull_meV_per_atom": 36, "magnetic_order": "none"}, "notes_on_the_results": {"notes": ["The plasma frequency is 5.07 eV along b, 5.03 along a and 5.01 along c, with a root mean square of 5.04. On their own k-mesh, these sums have 0.44 states per eV and atom at the Fermi level.", "The resistivity times λ is 15.5 × 10⁻¹⁶ Ω m² along a, 15.6 along b and 17.4 along c, with a harmonic mean of 16.1."]}, "run_times": {"this_property": ["r²SCAN single point with band energies, 9 runs (12 atoms, 144 k-points): from 12 s (bands at 285 k-points) to 80 s (bands at 1,881 k-points) on 16 vCPUs (AMD EPYC), summing to 4.7 min.", "BoltzTraP2, band interpolation and Boltzmann transport, 5 runs (12 atoms): from 6 s (7 bands, 50 irreducible k-points) to 22 s (8 bands, 1,881 irreducible k-points) on 4 vCPUs (AMD EPYC), summing to 52 s.", "Together these used 79 vCPU-minutes."]}}